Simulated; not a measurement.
{"formula": "Ba2SrRuO6", "space_group": "I4/m", "property": "magnetic moments under pressure", "method": {"name": "r²SCAN, from cells of slightly less and more volume with the shape and atoms relaxed, at 0 K", "program": "dft", "known_error": "In our tests of r²SCAN on three strongly magnetic metals, the net moment's fall with pressure was within 12% of the measured one in two of them, but three times too small in YFe₂, and in 29 crystals whose d ln m/d ln V was 1 or more, another meta-GGA found no magnetic order in half, and typically differed by a factor of two in the rest."}, "notes": ["The remaining notes are on the crystal's structure and ground state.", "Without a U, r²SCAN can turn an insulating oxide or halide with moments into a metal.", "r²SCAN can give a metal moments that are too large, or that the real one lacks, and can choose the wrong order."], "caution": "Some of these results are doubtful; see the notes after them.", "values": {"log_moment_slope_with_log_volume": null, "hydrostatic_bulk_modulus_GPa": null}, "structure": {"cell": {"a": 5.974, "c": 8.695}, "sites": [["Ba", "4d", 0, 0.5, 0.25], ["Sr", "2a", 0, 0, 0], ["Ru", "2b", 0, 0, 0.5], ["O", "4e", 0, 0, 0.276], ["O", "8h", 0.2306, 0.3295, 0]], "relaxed_in": "r²SCAN", "starting_structure": "a guess, made by putting other elements into another crystal's structure, and relaxing or resizing it with learned potentials"}, "ground_state": {"method": "r²SCAN", "program": "dft", "energy_above_hull_meV_per_atom": 2, "magnetic_order": "ferromagnetic", "kind_of_order_is_decided_in_this_method": false}, "notes_on_the_results": {"notes": ["Under pressure the cell has a strain that costs next to nothing, so no slope is given.", "Its elastic constants didn't settle whether the structure is mechanically stable, and these results are for it with its symmetry kept.", "The remaining notes are on the crystal's structure and ground state.", "The crystal's relaxation began in space group R-3 with 10 atoms in the primitive cell, and didn't keep that symmetry, though it ended within 0.03 Å of some that it had lacked.", "The magnetic order is undecided, since the lowest states are too close to rank with confidence.", "The ground state leaves out spin–orbit coupling, which is strong on Ru, and can change or remove the moments, and with them the order and any gap."]}, "run_times": {"this_property": ["r²SCAN relaxation in a fixed cell, 7 runs (20 atoms, 288 k-points, spin-polarised): from 67 s (1 step) to 3.6 min (5 steps) on 16 vCPUs (AMD EPYC), summing to 20 min."]}}